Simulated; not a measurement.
{"formula": "Cs3BiSe3", "space_group": "P2_13", "property": "relaxed structure and formation energy", "method": {"name": "r²SCAN+rVV10", "program": "dft"}, "notes": ["A learned potential took the relaxation's first steps, and DFT finished it. No distortion of lower symmetry was looked for, except any that an order of spins or orbitals brings, so the crystal may be unstable against one.", "The values with spin–orbit coupling rest on a further run, with no atom moved. All the others leave it out. In our tests on four compounds of Pb, formation energies lay 0.12 eV per atom below measured enthalpies on average without the coupling, and 0.03 below with it.", "The hull is built from a list of measured and predicted phases of these elements, in the same method. Most of those were relaxed by a learned potential and then loosely by DFT, which in a few left the potential's cell as it was.", "Without spin–orbit coupling, which lowers free atoms of Tl, Pb, Bi and Po, the cohesive energy is too high.", "A label such as Cs1 counts that element's sites, in the structure's order.", "The formation energy is relative to bcc Cs, rhombohedral Bi and trigonal Se.", "Our list of phases has no other structure of this formula, so none was compared.", "Without spin–orbit coupling, the gap in r²SCAN+rVV10 of a compound of Pb, Bi or Po can be far wider than the real one, as it is in PbTe and Bi₂Te₃.", "With spin–orbit coupling a gap in r²SCAN+rVV10 is usually too narrow, so it needn't be nearer the real one than the gap without."], "caution": "Some of these results are doubtful; see the notes after them.", "values": {"formation_energy_eV_per_atom": -1.151, "energy_above_hull_meV_per_atom": 0, "cohesive_energy_eV_per_atom": 3.01, "band_gap_eV": 2.32, "gap_is_direct": true, "least_direct_gap_eV": 2.32, "density_g_per_cm3": 4.79, "volume_Å3_per_atom": 41.8, "magnetic_order": "none", "formation_energy_with_spin_orbit_eV_per_atom": -1.126, "band_gap_with_spin_orbit_eV": 2.07, "least_direct_gap_with_spin_orbit_eV": 2.07, "dimensions_of_bonding": 3, "is_polar": false, "nearest_neighbours_Å": {"Bi–Se": 2.67, "Cs–Se": 3.53}, "neighbours": {"Cs1": "6 Se (3 at 3.78 and 3 at 3.89 Å) [CsSe₆ octahedron, angles 83 to 104°]", "Cs2": "6 Se (3 at 3.55 and 3 at 3.71 Å) [CsSe₆ octahedron, angles 68 to 106°]", "Cs3": "6 Se (3 at 3.53 and 3 at 3.72 Å)", "Bi": "3 Se at 2.67 Å [BiSe₃ trigonal pyramid]", "Se": "1 Bi at 2.67 Å and 6 Cs at 3.53 to 3.89 Å"}, "lowest_mixture_of_other_formulas": [{"formula": "CsBiSe2", "space_group": "R-3m", "share_of_atoms": 0.571, "formation_energy_eV_per_atom": -0.924, "structure_is_by_analogy": true}, {"formula": "Cs2Se", "space_group": "Pnma", "share_of_atoms": 0.429, "formation_energy_eV_per_atom": -1.319, "structure_is_from": "the Materials Project"}], "energy_above_that_mixture_meV_per_atom": -57}, "structure": {"cell": {"a": 10.538}, "sites": [["Cs", "4a", 0.0674, 0.0674, 0.0674], ["Cs", "4a", 0.3126, 0.3126, 0.3126], ["Cs", "4a", 0.8239, 0.8239, 0.8239], ["Bi", "4a", 0.5322, 0.5322, 0.5322], ["Se", "12b", 0.0028, 0.2077, 0.3915]], "relaxed_in": "r²SCAN+rVV10", "before_relaxation": {"source": "a calculated one from the Materials Project", "space_group": "P2_13", "cell": {"a": 10.731}, "sites": [["Cs", "4a", 0.0701, 0.0701, 0.0701], ["Cs", "4a", 0.3115, 0.3115, 0.3115], ["Cs", "4a", 0.8202, 0.8202, 0.8202], ["Bi", "4a", 0.5286, 0.5286, 0.5286], ["Se", "12b", 0.0039, 0.208, 0.3969]]}}, "notes_on_the_results": {"notes": ["No moments survive from a start with parallel spins.", "The band gap is direct, at a point near k = (0.37, 0, 0). The conduction bands are as low at a point near k = (0.17, 0.17, 0.17), to within 0.01 eV. Here k is in the reciprocal axes of the conventional cell.", "Its band edges weren't searched for again with spin–orbit coupling, so its gap with that may be too wide."], "on_the_method": {"known_error": "On compounds with a large volume per atom in our tests, it missed measured formation enthalpies by 0.06 eV per atom and volumes by 1.7% on average. Its competing phases and elements may have used any of our builds. Put on one zero, their energies agreed within 0.13 meV per atom in nine of ten, but about one magnetic run in fifty ended in another state."}}, "run_times": {"relaxation_and_ground_state": ["r²SCAN+rVV10 single point (28 atoms, 3×3×3 k-mesh, spin-polarised): 20 s on 16 vCPUs (AMD EPYC).", "r²SCAN+rVV10 single point (28 atoms, 2×2×2 k-mesh): 22 s on 4 vCPUs (AMD EPYC).", "r²SCAN+rVV10 relaxation, 2 runs (28 atoms): 15 s (32 k-points, 2 steps) and 30 s (3×3×3 k-mesh, 6 steps) on 16 vCPUs (AMD EPYC).", "r²SCAN+rVV10 single point with band energies, 3 runs (28 atoms, 3×3×3 k-mesh): from 18 s (bands at 7 k-points) to 38 s (bands at 19 k-points) on 16 vCPUs (AMD EPYC), summing to 88 s.", "r²SCAN+rVV10+SOC single point with band energies, 2 runs (28 atoms, 2×2×2 k-mesh, bands at 12 k-points): 77 to 95 s each on 16 vCPUs (AMD EPYC).", "Together these used 88 vCPU-minutes."]}}